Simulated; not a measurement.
{"formula": "Bi2Sn2Te5", "space_group": "P-3m1", "property": "Bader charges", "method": {"name": "r²SCAN+rVV10, with Bader's analysis of the density", "program": "our DFT code", "known_error": "In our tests on over 100 crystals, our DFT code's and VASP's mean charges of an element differed by 0.01 e in the median, and by about 0.3 e at most, in perchlorates, where our DFT code's match a calculation with all the electrons."}, "notes": ["Sites are numbered by element in the order of the structure's list, and are given only where an element's atoms differ by 0.05 e or more.", "A Bader charge is not an oxidation state: in a salt it's usually smaller, and in an alloy it also counts how the atoms share the space.", "Our own script averages the atoms' charges, and gives any maximum of the density on a bond between two like atoms of a non-metal or metalloid to those atoms.", "The values leave out spin–orbit coupling.", "The remaining notes are on the crystal's structure and ground state.", "Without spin–orbit coupling, the gap in r²SCAN+rVV10 of a compound of Pb, Bi or Po can be far wider than the real one, as it is in PbTe and Bi₂Te₃.", "With spin–orbit coupling a gap in r²SCAN+rVV10 is usually too narrow, so it needn't be nearer the real one than the gap without."], "structure": {"cell": {"a": 4.43, "c": 17.761}, "sites": [["Bi", "2c", 0, 0, 0.323], ["Sn", "2d", "1/3", "2/3", 0.1048], ["Te", "1a", 0, 0, 0], ["Te", "2d", "1/3", "2/3", 0.4179], ["Te", "2d", "1/3", "2/3", 0.7923]], "relaxed_in": "r²SCAN+rVV10", "starting_structure": "a calculated one from the Open Quantum Materials Database"}, "values": {"mean_charges_e": {"Bi": 0.75, "Sn": 0.7, "Te": -0.58}, "charges_of_unlike_sites_e": {"Te1": -0.69, "Te2": -0.43, "Te3": -0.68}, "mean_basin_volumes_Å3": {"Bi": 27.7, "Sn": 25.5, "Te": 39.1}}, "ground_state": {"method": "r²SCAN+rVV10", "program": "our DFT code", "energy_above_hull_meV_per_atom": 3, "magnetic_order": "none"}, "run_times": {"this_property": ["Our DFT code, r²SCAN+rVV10 single point with Bader charges (9 atoms, 225 k-points): 28 s on 4 vCPUs (AMD EPYC)."]}}